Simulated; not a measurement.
{"formula": "K2HfCl8", "space_group": "C2/m", "property": "refractive index and optical absorption", "method": {"name": "r²SCAN+rVV10 by independent particles, moved to HSE06's gap, without excitons, local fields, phonons or spin–orbit coupling", "program": "dft", "known_error": "In our tests on 54 crystals with direct gaps over 1.2 eV, it missed the refractive index measured below the gap by 3% on average, while Abbe numbers were about a quarter too high, and absorption near the edge was often only half the measured."}, "notes": ["The onsets rest on HSE06's gap, which is too narrow in such halides, and leave out excitons, which lower a real edge and so take back part of that error. In our tests on five, that gap lay from 1.5 eV under the measured edge of absorption to 0.3 above it.", "Coordinates of k are in the reciprocal axes of the conventional cell.", "The remaining notes are on the crystal's structure and ground state.", "The gap of a halide in r²SCAN+rVV10 is typically 25 to 35% too narrow, by our tests."], "values": {"refractive_index_at_long_wavelengths": 1.7, "electronic_permittivity": 2.88, "refractive_index_at_589_nm": 1.73, "refractive_index_at_589_nm_by_polarisation": {"along b": 1.63, "at 29° from a": 1.64, "at 56° from c": 1.92}, "birefringence_at_long_wavelengths": 0.24, "birefringence_at_589_nm": 0.283, "abbe_number": 25, "onset_of_direct_absorption_at_1_per_μm_eV": 4.56, "onset_above_band_gap_eV": 0.16, "onset_of_direct_absorption_at_10_per_μm_eV": 4.66, "direct_absorption_at_589_nm_per_μm": 0, "efficiency_of_an_ideal_solar_cell_0.5_μm_thick_by_direct_absorption_percent": 0.0}, "structure": {"cell": {"a": 11.686, "b": 8.768, "c": 7.58, "beta": 116.94}, "sites": [["K", "4i", 0.2627, 0, 0.6288], ["Hf", "2a", 0, 0, 0], ["Cl", "4i", 0.2037, 0, 0.9808], ["Cl", "4i", 0.4186, 0, 0.3667], ["Cl", "8j", 0.0837, 0.1956, 0.2598]], "relaxed_in": "r²SCAN+rVV10", "starting_structure": "a calculated one from the Alexandria database"}, "ground_state": {"method": "r²SCAN+rVV10", "program": "dft", "energy_above_hull_meV_per_atom": 56, "magnetic_order": "none"}, "notes_on_the_results": {"notes": ["Every transition is moved up by 1.16 eV, which makes the least direct gap 4.41 eV, as in HSE06. That is also its band gap, to within 0.02 eV.", "The transition across r²SCAN+rVV10's least direct gap, at the zone-boundary point k = (0, 0, 0.5), is weak: its Kane energy 2|p|²/m is 0.01 eV, as a mean over polarisations. The first transition at that point whose mean Kane energy is 1 eV or more lies 0.58 eV higher.", "Some polarisation reaches 1 per μm at 4.53 eV, and each has done so by 5.15 eV. But they don't all reach it at once until 5.81 eV.", "Up to 11 eV, the mean ε₂, smoothed by 0.1 eV, has 5 peaks, of which the lowest in energy and the most prominent are 3.7 at 4.9 eV, 5.9 at 6.7 eV, 2.5 at 9.5 eV and 4.0 at 10.1 eV."]}, "run_times": {"this_property": ["HSE06 single point with band energies (11 atoms, 18 k-points, bands at 5 k-points): 13 s on 16 vCPUs (Intel Xeon).", "r²SCAN+rVV10 single point with independent-particle optics (11 atoms, 48 k-points, 116 bands, k·p interpolation between the k-points): 39 s on 4 vCPUs (AMD EPYC).", "r²SCAN+rVV10 single point with independent-particle optics (11 atoms, 48 k-points, 1 k-point for the optics, 31 empty bands): 28 s on 4 vCPUs (AMD EPYC).", "Together these used 7.9 vCPU-minutes."]}}